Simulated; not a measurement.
{"formula": "Tl3PaPu3Se8", "space_group": "R-3m", "property": "effective masses", "method": {"name": "r²SCAN+rVV10 without spin–orbit coupling or phonons, as the bare bands' conductivity masses, averaged over each edge's carriers at 300 K", "program": "The DFT code and BoltzTraP2 26.3.1"}, "notes": ["A carrier's mass is the harmonic mean over directions.", "The distance to the next band is the least at one k-point, among the states within 0.1 eV of the edge.", "The moments are held in their order, which a real crystal may have lost at 300 K. Another order, even of nearly the same energy, can halve or double a heavy mass.", "Values are capped at 50 mₑ. A heavier mass is only rough, and the interpolation's noise can make it far too light.", "In reality an actinide's 5f bands are much changed by spin–orbit coupling and by correlation, which are left out, so the figures for any edge that is made of them are only a rough guide.", "The remaining notes are on the crystal's structure and ground state.", "Few compounds of Pa have been made, so a missing competing phase is likelier than usual.", "A partly filled 5f shell has several states in r²SCAN, and a calculation can end in one that is up to 0.1 eV per atom above the lowest, with another gap and another ranking of the magnetic orders.", "The ground state's moments on protactinium and plutonium are the spins alone, without the orbital moments that spin–orbit coupling brings. The real moments on protactinium and plutonium, and their order, may be quite different, or they may vanish.", "r²SCAN puts the filled 5f levels of protactinium and plutonium too high and the empty ones too low, so the real gap may be much wider than r²SCAN's.", "r²SCAN+rVV10 can choose the wrong magnetic order, or give one to a crystal that really has none."], "caution": "Some of these results are doubtful; see the notes after them.", "structure": {"cell": {"a": 8.479, "c": 22.878}, "sites": [["Tl", "9d", 0.5, 0, 0.5], ["Pa", "3a", 0, 0, 0], ["Pu", "9e", 0.5, 0, 0], ["Se", "6c", 0, 0, 0.2643], ["Se", "18h", 0.1626, 0.8374, 0.0687]], "relaxed_in": "r²SCAN+rVV10", "starting_structure": "a calculated one from the Alexandria database"}, "values": {"electron_mass_mₑ": 33, "electron_masses_by_direction_mₑ": {"in the ab plane": 22, "along c": "over 50"}, "electron_density_of_states_mass_mₑ": 15, "effective_density_of_conduction_states_at_300_K_per_cm3": 1.5e+21, "distance_to_the_next_conduction_band_of_its_spin_eV": 0.01, "hole_mass_mₑ": 37, "hole_masses_by_direction_mₑ": {"in the ab plane": 25, "along c": "over 50"}, "hole_density_of_states_mass_mₑ": 8.7, "effective_density_of_valence_states_at_300_K_per_cm3": 6.4e+20, "distance_to_the_next_valence_band_of_its_spin_eV": 0.59}, "ground_state": {"method": "r²SCAN+rVV10", "program": "dft", "energy_above_hull_meV_per_atom": 20, "magnetic_order": "antiferromagnetic"}, "notes_on_the_results": {"notes": ["Electrons: 22.3 mₑ in the ab plane and 980 along c, with a harmonic mean of 33.1. Their density-of-states mass, with all bands and valleys, is 15.4 mₑ. At the edge's own wavevector, the next band of its spin lies 0.04 eV higher. Among the states within 0.1 eV of the edge, that vertical distance falls to about 0.01 eV.", "Holes: 25.0 mₑ in the ab plane and 5600 along c, with a harmonic mean of 37.4. Their density-of-states mass, with all bands and valleys, is 8.71 mₑ. At the edge's own wavevector, the next band of its spin lies 0.60 eV lower. Among the states within 0.1 eV of the edge, that vertical distance falls to about 0.59 eV.", "HSE06 puts a band edge in another valley, so the masses may differ from these.", "The gap of these bands, 0.24 eV, is well under HSE06's, 2.01, so their edges may be other states than the real ones, or have other shapes.", "The magnetic cell is twice as large as the crystal's primitive cell. That folds the bands, so the next band can be the same one, brought from another wavevector.", "The remaining notes are on the crystal's structure and ground state.", "The ground state's band edges weren't searched for again with spin–orbit coupling, so its gap with that may be too wide."], "on_the_method": {"known_error": "We have no test on magnets or on bands as narrow as its electrons' and holes', whose masses depend strongly on the functional, and whose real carriers often hop as small polarons."}}, "run_times": {"this_property": ["r²SCAN+rVV10 single point with band energies, 5 runs (30 atoms, 49 k-points, spin-polarised): from 4.2 min (bands at 10 k-points) to 23 min (bands at 320 k-points) on 16 vCPUs (Intel Xeon), summing to 67 min.", "BoltzTraP2, band interpolation and Boltzmann transport (30 atoms, 14 bands, 88 irreducible k-points): 6 s on 4 vCPUs (Intel Xeon).", "Together these used 18 vCPU-hours."]}}